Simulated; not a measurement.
{"formula": "Ba2Lu2O5", "space_group": "P4/mmm", "property": "elastic stiffness", "method": {"name": "r²SCAN, from the stresses under strains of about 1% with the atoms relaxed, at 0 K", "program": "dft", "known_error": "In our tests of r²SCAN on semiconductors and insulators without moments, the bulk modulus was typically 6% from the measured one (167 crystals), and the shear modulus 4%, mostly too high (57)."}, "notes": ["The constants are the independent ones, in Voigt's notation, with x along a and y in the plane of a and b.", "The first three moduli are a polycrystal's, as Hill's means of Reuss's and Voigt's bounds, and they give the sound speeds and the Debye temperature. The hydrostatic bulk modulus is a single crystal's, in the limit of zero pressure. The minimum conductivity is Cahill's estimate of what vibrations alone would carry in the same solid fully disordered, at high temperature, and isn't the crystal's.", "An elastically stable crystal can still have unstable vibrations.", "The remaining notes are on the crystal's structure and ground state.", "The gap in r²SCAN is typically 20 to 30% too narrow, by our tests."], "caution": "Some of these results are doubtful; see the notes after them.", "values": {"bulk_modulus_GPa": 105, "shear_modulus_GPa": 31.8, "young_modulus_GPa": 86.6, "poisson_ratio": 0.36, "elastically_stable": true, "elastic_constants_GPa": {"C11": 155, "C12": 145, "C13": 61.3, "C33": 135, "C44": 41.9, "C66": 82.2}, "density_g_per_cm3": 7.57, "hydrostatic_bulk_modulus_GPa": 102, "bulk_modulus_bounds_GPa": [102, 109], "shear_modulus_bounds_GPa": [18.5, 45.1], "universal_anisotropy_index": 7.3, "bulk_over_shear_modulus": 3.31, "young_moduli_along_x_y_z_GPa": [20.1, 20.1, 110], "linear_compressibilities_along_x_y_z_per_TPa": [2.24, 2.24, 5.36], "longitudinal_sound_speed_km_per_s": 4.42, "transverse_sound_speed_km_per_s": 2.05, "mean_sound_speed_km_per_s": 2.31, "debye_temperature_K": 266, "minimum_lattice_thermal_conductivity_W_per_m_K": 0.71}, "structure": {"cell": {"a": 4.307, "c": 8.331}, "sites": [["Ba", "1a", 0, 0, 0], ["Ba", "1b", 0, 0, 0.5], ["Lu", "2h", 0.5, 0.5, 0.2465], ["O", "1c", 0.5, 0.5, 0], ["O", "4i", 0, 0.5, 0.2869]], "relaxed_in": "r²SCAN", "starting_structure": "a calculated one from the Open Quantum Materials Database"}, "ground_state": {"method": "r²SCAN", "program": "dft", "energy_above_hull_meV_per_atom": 68, "magnetic_order": "none"}, "notes_on_the_results": {"notes": ["The crystal is so anisotropic that its polycrystal's shear modulus, and what follows from that, is only a rough guide.", "The remaining notes are on the crystal's structure and ground state.", "Another structure of this formula, one built by analogy in space group Pbam, lies 38 meV per atom below the crystal."]}, "run_times": {"this_property": ["r²SCAN relaxation in a fixed cell for the elastic constants, 2 runs (9 atoms, 128 k-points, 4 steps): 12 to 14 s each on 16 vCPUs (AMD EPYC).", "r²SCAN relaxation in a fixed cell for the elastic constants, 3 runs (9 atoms, 128 k-points): from 11 s (1 step) to 25 s (4 steps) on 4 vCPUs (AMD EPYC), summing to 61 s.", "Together these used 11 vCPU-minutes."]}}